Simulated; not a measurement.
{"material": "amorphous La₆₃Zr₁₆Hf₁₂Ti₉ oxide", "nominal_atomic_percent": {"Hf": 4.47, "La": 23.46, "O": 62.76, "Ti": 3.35, "Zr": 5.96}, "how_its_cells_were_made": "The learned potential PET-MAD-S 1.6 cooled 6 melts of about 102 atoms (starting temperature 3600 to 4100 K) at 80 to 90 K/ps, with its pressure corrected to DFT's, to 45% of their starting temperature, and then to 300 K in a few ps. VASP, in r²SCAN+rVV10 without spin, then relaxed each glass's atoms and volume at 0 K. Springs kept the hot anions from pairing. So fast a quench leaves more disorder than a real glass has, and the composition may really crystallise or unmix.", "cell": "Number 5 of 6. One cell's values scatter about the glass's.", "atoms_in_the_cell": {"Hf": 5, "La": 24, "O": 64, "Ti": 3, "Zr": 6}, "structure": {"method": "A learned potential's quench, last relaxed in r²SCAN+rVV10 by our DFT code.", "cubic_cell_side_angstrom": 11.517, "positions_angstrom": {"Hf": [[5.98, 1.96, 6.66], [10.02, 5.36, 3.9], [8.34, 8.45, 2.5], [4.79, 10.87, 5.25], [2.04, 6.79, 10.6]], "La": [[7.77, 2.82, 4.08], [1.6, 5.24, 2.22], [6.68, 6.13, 5.45], [7.98, 3.49, 10.03], [6.07, 8.31, 11.41], [9.83, 0.71, 7.91], [6.08, 0.31, 2.01], [1.26, 6.72, 5.85], [10.14, 2.67, 1.23], [6.01, 0.57, 9.77], [3.98, 4.0, 4.84], [9.86, 6.39, 0.33], [2.54, 1.06, 3.51], [9.07, 10.81, 0.01], [6.33, 4.85, 1.56], [0.3, 3.51, 9.39], [2.56, 1.26, 7.6], [0.72, 9.44, 9.08], [3.26, 2.7, 0.25], [4.11, 7.93, 3.54], [0.26, 8.75, 2.43], [10.05, 6.3, 8.15], [4.03, 7.97, 7.69], [4.3, 4.42, 9.03]], "O": [[10.98, 11.17, 10.13], [9.88, 3.56, 4.96], [7.96, 5.12, 8.33], [2.95, 8.55, 10.12], [0.83, 10.83, 3.64], [4.3, 2.94, 7.23], [8.38, 10.09, 6.39], [2.32, 11.26, 10.04], [2.73, 11.21, 5.64], [0.6, 4.95, 4.41], [0.3, 4.83, 7.17], [10.13, 8.72, 7.71], [6.67, 10.89, 4.26], [5.51, 6.12, 7.68], [10.81, 0.26, 1.42], [10.1, 4.91, 10.13], [4.91, 1.44, 4.85], [9.97, 6.44, 5.65], [0.09, 2.21, 7.46], [10.0, 7.17, 2.97], [9.37, 9.83, 3.8], [6.14, 8.5, 8.95], [0.53, 11.16, 7.51], [7.48, 0.95, 0.13], [0.71, 2.37, 0.11], [0.09, 1.97, 3.45], [7.87, 1.21, 5.88], [4.84, 8.89, 5.64], [2.74, 0.49, 1.09], [6.17, 2.69, 2.38], [9.84, 2.16, 9.76], [9.77, 8.79, 1.0], [7.25, 9.79, 1.47], [7.05, 2.07, 8.35], [0.33, 7.11, 9.63], [1.84, 8.83, 6.98], [5.3, 2.81, 10.64], [8.09, 10.83, 9.28], [8.05, 5.07, 3.59], [3.48, 6.21, 5.68], [3.03, 3.31, 2.61], [4.04, 8.36, 1.1], [7.46, 7.04, 1.33], [10.52, 0.12, 5.37], [8.44, 7.59, 9.74], [11.42, 8.66, 5.08], [2.08, 2.56, 5.48], [8.87, 0.86, 3.26], [10.79, 4.7, 2.05], [5.08, 0.17, 7.27], [2.79, 5.07, 11.46], [6.15, 5.86, 10.39], [5.15, 5.82, 3.42], [7.71, 7.91, 4.35], [4.15, 10.61, 3.33], [5.12, 10.67, 11.42], [8.39, 4.15, 0.73], [6.3, 3.76, 5.63], [1.92, 7.33, 3.44], [1.22, 9.84, 0.56], [2.82, 6.17, 8.84], [7.88, 7.46, 7.03], [0.77, 6.86, 0.77], [2.54, 2.8, 9.4]], "Ti": [[6.9, 6.5, 8.85], [8.32, 11.22, 4.86], [10.77, 0.41, 3.52]], "Zr": [[0.21, 3.34, 5.75], [3.21, 10.02, 0.13], [8.09, 9.09, 8.27], [0.88, 10.31, 5.77], [9.4, 8.41, 5.49], [0.82, 0.3, 11.49]]}}, "density": {"method": "The volume that VASP's r²SCAN+rVV10 gave after the learned potential's quench.", "known_error": "It was 4% from the measured density (root mean square) in 45 oxide glasses and dense films.", "g_per_cm3": 6.46}, "thermal_conductivity": {"method": "Calculated by the harmonic theory of Allen and Feldman, in r²SCAN+rVV10 without spin, by our plane-wave PAW DFT code. That relaxed the cell's atoms again at its volume, to 0.003 eV/Å, and found its force constants by perturbation theory, at 500 eV and Γ. They were interpolated to 4×4×4 wavevectors, with the long-ranged forces of the Born charges. A mode's diffusivity sums its couplings to the others by the heat flux, and we gave that sum's delta function a Gaussian's standard deviation of 0.91 meV, which is four spacings of the lower half of the modes. The modes have Bose–Einstein statistics, and the structure is frozen at every temperature. Anharmonicity, the long free paths of sound waves, any electrons' heat and a film's interfaces are left out.", "known_error": "It usually reads low, and it failed its check on films. For about 55 bulk oxide glasses at room temperature, it gave a median 0.8 of the measured value, and 0.65 to 1.1 for eight in ten. About a quarter of those were measured as diffusivities, which we multiplied by our own heat capacities. For 19 oxide and nitride films the median was 0.8 too, but that range was 0.5 to 1.6, and it predicted the changes between one laboratory's films no better than assuming none. In–Zn and In–Ga–Zn oxides read 0.45 to 0.75, and no oxide of Hf or Zr could be checked. Other temperatures are nearly unchecked, and the cold values can be much lower still, as Si₃N₄'s was at 100 K.", "at_300_k_w_per_m_k": 0.75, "along_x_y_and_z_at_300_k_w_per_m_k": [0.731, 0.785, 0.734], "by_temperature_w_per_m_k": {"100 K": 0.41, "150 K": 0.548, "200 K": 0.643, "250 K": 0.707, "300 K": 0.75, "400 K": 0.802, "500 K": 0.829, "600 K": 0.845}}, "dielectric_response": {"method": "Perturbation theory in r²SCAN+rVV10 by our DFT code, on a shifted 2×2×2 mesh, with the ions' part from the harmonic modes at Γ. One soft mode can dominate that part in a cell.", "known_error": "These weren't themselves checked against measurements. In 356 oxide cells both constants were a median 2% above those of a method in VASP, whose static constant erred by about 25% against measured oxides. That one was 1.6 to 1.8 times too high for five of nine films with much La or Zr, and only 0.4 to 0.6 of the four highest measured constants, those of Nb₂O₅, SrTa₂O₆, LaLuO₃ and a bismuth borate.", "electronic_dielectric_constant": 4.42, "static_dielectric_constant": 25.9, "mean_born_charges_e": {"Hf": 4.89, "La": 4.19, "O": -2.62, "Ti": 4.45, "Zr": 4.89}}, "run_times": ["r²SCAN+rVV10 relaxation, perturbation theory with a field and Allen–Feldman sums in our DFT code (102 atoms): 714 s on 16 vCPUs (AMD EPYC)."]}